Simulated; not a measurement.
{"formula": "Lu2CuO4", "space_group": "I4/mmm", "property": "infrared spectrum", "method": {"name": "r²SCAN, from the harmonic vibrations at Γ and the Born charges, with those charges from Berry phases, and with the electronic permittivity in HSE06", "program": "dft", "known_error": "In our tests of r²SCAN on 200 measured infrared and Raman lines of 41 crystals, half of the frequencies were within 1.6% and nine in ten within 7%, soft ones worst, but no intensity was compared with a measurement; none of those tests was on a magnet."}, "notes": ["In our tests HSE06's electronic permittivity was 5% below the measured one in MnO, and 7 to 25% below PBEsol+U's in four oxides.", "Only a few kinds of bond are examined in naming a mode's motion, so it may also stretch others.", "The magnetic order has less symmetry than the atoms, and the modes are averaged over its domains, so any splitting that it causes is left out.", "The lines are at their harmonic, transverse frequencies. Stability away from Γ wasn't calculated. Intensities are areas, averaged over directions and for a mole of the formula as it's written. A relative one has the largest as 100, and is null where symmetry forbids the line. Brackets give the direction of the field that is absorbed. Only the main shares of the kinetic energy are given.", "The remaining notes are on the crystal's structure and ground state.", "r²SCAN can choose the wrong magnetic order, or give one to a crystal that really has none."], "caution": "Some of these results are doubtful; see the notes after them.", "values": {"infrared_active_lines": 7, "strongest_line_cm-1": 284, "its_intensity_km_per_mol": 1387, "total_intensity_km_per_mol": 4914, "highest_polar_longitudinal_frequency_cm-1": 729, "lines": [{"frequency_cm-1": 69, "symmetry": "Eu (⊥ c)", "relative_intensity": 26, "raman_active": false, "kinetic_energy": "Cu 42%, O 39%, Lu 19%"}, {"frequency_cm-1": 112, "symmetry": "Eg", "relative_intensity": null, "raman_active": true, "kinetic_energy": "Lu 100%"}, {"frequency_cm-1": 130, "symmetry": "A2u (∥ c)", "relative_intensity": 2, "raman_active": false, "kinetic_energy": "Cu 81%, Lu 17%"}, {"frequency_cm-1": 205, "symmetry": "A1g", "relative_intensity": null, "raman_active": true, "kinetic_energy": "Lu 100%"}, {"frequency_cm-1": 246, "symmetry": "A2u (∥ c)", "relative_intensity": 62, "raman_active": false, "kinetic_energy": "O 87%"}, {"frequency_cm-1": 262, "symmetry": "B2u", "relative_intensity": null, "raman_active": false, "kinetic_energy": "O 100%"}, {"frequency_cm-1": 284, "symmetry": "Eu (⊥ c)", "relative_intensity": 100, "raman_active": false, "kinetic_energy": "O 73%, Cu 26%"}, {"frequency_cm-1": 361, "symmetry": "Eu (⊥ c)", "relative_intensity": 70, "raman_active": false, "kinetic_energy": "O 89%"}, {"frequency_cm-1": 378, "symmetry": "B1g", "relative_intensity": null, "raman_active": true, "kinetic_energy": "O 100%"}, {"frequency_cm-1": 535, "symmetry": "A2u (∥ c)", "relative_intensity": 13, "raman_active": false, "kinetic_energy": "O 98%"}, {"frequency_cm-1": 555, "symmetry": "Eg", "relative_intensity": null, "raman_active": true, "kinetic_energy": "O 100%"}, {"frequency_cm-1": 646, "symmetry": "Eu (⊥ c)", "relative_intensity": 82, "raman_active": false, "kinetic_energy": "O 85%", "motion": "stretches Cu–O"}]}, "structure": {"cell": {"a": 3.799, "c": 11.359}, "sites": [["Lu", "4e", 0, 0, 0.3481], ["Cu", "2a", 0, 0, 0], ["O", "4c", 0, 0.5, 0], ["O", "4d", 0, 0.5, 0.25]], "relaxed_in": "r²SCAN", "starting_structure": "a calculated one from the Alexandria database"}, "ground_state": {"method": "r²SCAN", "program": "dft", "energy_above_hull_meV_per_atom": 78, "magnetic_order": "antiferromagnetic"}, "notes_on_the_results": {"notes": ["By symmetry, the optical modes are A1g + B1g + 2Eg, seen in Raman spectra alone; 3A2u + 4Eu, seen in infrared spectra alone; and B2u, seen in neither.", "The second strongest line, at 646 cm⁻¹, is 82% as strong as the strongest, so a small error could make them change places.", "The Born charges, as means over directions and each element's atoms, are 3.81 for Lu, 1.86 for Cu and −2.37 for O. A line's dipole needn't follow from the mean Born charges, since their principal values run from 0.60 to 2.50 for Cu and from −2.96 to −1.72 for O.", "The remaining notes are on the crystal's structure and ground state.", "Without a U, the gap in r²SCAN of a compound with moments on an open d shell can be several times too narrow."]}, "run_times": {"this_property": ["r²SCAN finite-difference Γ-point phonons with their ground state, 2 runs (14 atoms, spin-polarised): 8.4 min (128 k-points) and 27 min (640 k-points) on 16 vCPUs (AMD EPYC).", "r²SCAN single point with Berry-phase polarisation, 10 runs (14 atoms, 7×7×7 k-mesh, spin-polarised): 84 s to 5.1 min each on 16 vCPUs (AMD EPYC), summing to 29 min.", "HSE06 single point (14 atoms, 48 k-points, spin-polarised): 36 s on 16 vCPUs (AMD EPYC).", "HSE06 DFPT permittivity and Born charges with their ground state (14 atoms, 48 k-points, spin-polarised): 9.6 min on 32 vCPUs (AMD EPYC).", "Together these used 23 vCPU-hours."]}}